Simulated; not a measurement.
{"formula": "Cs2NaFeF6", "space_group": "Fm-3m", "property": "magnetic ground state among collinear orders", "method": {"name": "r²SCAN+U (U = 2.5 eV on Fe)", "program": "dft", "known_error": "On oxides and halides with a U in our tests, it told rightly whether a magnet has a net moment or is an antiferromagnet in 158 of 184, missed measured ordered moments by 0.3 μB on average, and gave an order to 10 of 11 that really have none. Its competing phases and elements may have used one too. Put on one zero, their energies agreed within 0.13 meV per atom in nine of ten, but about one magnetic run in fifty ended in another state."}, "notes": ["The moments are spins alone, and a site's is that within a sphere whose radius is about 0.4 of its atom's shortest bond.", "The measured crystal that matches it was made under high pressure, and may be only metastable at normal pressure.", "In our tests on five chlorides and bromides, the gap in r²SCAN with a U was up to 1.5 eV too narrow. We have tested no fluoride, whose gap may be several eV too narrow."], "caution": "Some of these results are doubtful; see the notes after them.", "values": {"magnetic_order": "antiferromagnetic", "kind_of_order_is_decided_in_this_method": true, "net_moment_μB_per_formula_unit": 0.0, "site_moments_μB": {"Fe": [4.1, -4.1], "F": [0.09, -0.09]}, "list_of_orders": [{"order": "the ground state's order (spins opposed in 2/3 of the Fe–Fe pairs at 6.17 Å)", "energy_meV_per_magnetic_atom": -0.5}, {"order": "spins opposed in half of the Fe–Fe pairs at 6.17 Å", "energy_meV_per_magnetic_atom": -0.4}, {"order": "parallel spins", "energy_meV_per_magnetic_atom": 0}, {"order": "no moments", "energy_meV_per_magnetic_atom": 3600}]}, "structure": {"cell": {"a": 8.721}, "sites": [["Cs", "8c", 0.25, 0.25, 0.25], ["Na", "4a", 0, 0, 0], ["Fe", "4b", 0.5, 0.5, 0.5], ["F", "24e", 0.275, 0, 0]], "relaxed_in": "r²SCAN+U (U = 2.5 eV on Fe)", "starting_structure": "a measured one from the Crystallography Open Database"}, "ground_state": {"method": "r²SCAN+U", "program": "dft", "energy_above_hull_meV_per_atom": 0}, "notes_on_the_results": {"notes": ["By their coarse meshes of k-points, the list's energies can be several meV off.", "The lowest orders that were compared lie within 1 meV per magnetic atom of each other, so in this method the crystal would order only below about 10 K, if at all, unless other pairs of spins couple more strongly.", "Spins are opposed in 2/3 of the Fe–Fe pairs at 6.17 Å and in none at 8.72 Å. The spins form alternating (100) layers, 4.4 Å apart. With its spins parallel, the net moment is 5.00 μB per formula unit, which counts the spin outside the spheres too.", "This is the lowest state found from four collinear starts. The list's distances and energies, per Fe, are from rougher runs with fewer k-points, on the structure relaxed from parallel spins. With the full k-points, and relaxed only where that promised a gain, this state lies 0.5 meV per Fe below parallel spins. Relaxing this order promised next to no gain, so its structure is the one to which the parallel start relaxed. In the list, the state at +3600 is a metal."]}}